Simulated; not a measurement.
{"material": "Fm-3m Au(111) on P-3m1 Ni₂In₃(0001)", "family": "joints between two conductors", "design": {"substrate": "Ni2In3", "film": "Au", "fit": 1}, "method": "One abrupt interface between two stoichiometric slabs in vacuum, at 0 K, with the film strained to the substrate. Indices are on the axes of each space group's standard setting. Each crystal was relaxed beforehand in r²SCAN+rVV10 in VASP. The learned potential PET-MAD ranked its faces and endings, and with D3 chose the arrangement, and but for magnetic metals and some other magnets set the film's thinning and inner displacements and each slab's far face, which DFT holds as they are. r²SCAN+rVV10 in our DFT code (PAW, 480 eV, dipole correction) relaxed up to 6 Å on each side of the interface, and the same atoms of each slab alone, for up to three pairs of endings. The values are those of the pair with the highest work of separation less the cost of its two cuts, which is the potential's less what the bare slabs gain in DFT.", "check_against_measurements": {"summary": "The works were compared with published values for 30 pairs. The 6 pairs of solid elements, whose values rest on estimated surface energies, were 0.27 J/m² off (root mean square), but the 24 of a metal on a carbide, nitride or boride, mostly measured as liquid drops and then raised by 28% (the median by which the solid metals' calculated surface energies exceed their liquids' measured surface tensions), were 1.3 J/m² too high on average, and their differences hardly beat predicting none (1.15 against 1.26 J/m²). The work functions of 41 faces, nearly all of elements, were 0.31 eV off, and 0.11 eV too low on average. Works between other compounds, and the distance, are unchecked. About a fifth of the library was added after this comparison: most of its magnets, ordered alloys and semimetals, every crystal of over 24 atoms, and those with Pr, Nd or a noble gas.", "properties": {"work of separation": {"bar": "missed, with an error in a change of 1.18 J/m², against a bar of 0.45 and 1.44 for predicting no change", "least_change_taken_as_resolved": "1.45 J/m²"}, "contact potential": {"bar": "missed, with an error in a change of 0.41 eV, against a bar of 0.30 and 0.82 for predicting no change", "least_change_taken_as_resolved": "0.45 eV"}}}, "warnings": ["Nothing tests how far the two crystals would react in time, or whether this interface could be grown. Other faces, endings or oxygen contents can give very different values."], "substrate": {"formula": "Ni2In3", "space_group": "P-3m1", "lattice_lengths_A": [4.377, 4.377, 5.264], "face": "(0001)", "cells_in_the_ending": 1, "outer_planes_before_relaxing": "In, Ni at 1.1 Å, In at 1.9 Å, Ni at 2.6 Å", "on_the_relaxed_bare_face": "each element's outermost atom lies at a depth of 0.0 Å for In and 1.1 Å for Ni", "bare_work_function_eV": 4.35}, "film": {"formula": "Au", "space_group": "Fm-3m", "lattice_lengths_A": [4.112, 4.112, 4.112], "face": "(111)", "cells_in_the_ending": 1, "outer_planes_before_relaxing": "Au, Au at 2.4 Å", "note": "The lattice lengths are the unstrained crystal's, and the bare levels the strained film's.", "bare_work_function_eV": 5.15}, "fit": "9 cells of Au(111) on 4 of Ni₂In₃(0001), with [01-1] along [11-20], in 66.4 Å² and 105 atoms; the film is strained by +0.4% and +0.4% in the plane and −0.5% along its normal", "values": {"work_of_separation_J_per_m2": 2.11, "shortest_distance_across_A": 2.62, "contact_potential_eV": 0.8}, "standard_errors": {}, "definitions": {"work_of_separation_J_per_m2": "The energy to part the interface into two relaxed slabs, with the film still strained.", "shortest_distance_across_A": "The shortest distance between an atom of the substrate and one of the film.", "contact_potential_eV": "The film's work function less the substrate's, on the bare faces that join."}, "search": ["the learned potential PET-MAD, with D3's dispersion, relaxed 32 placings, and has a work of separation of 2.10 J/m² for this one", "Ni₂In₃ ends, before relaxing and in one cell of its face, in In, Ni at 1.1 Å, In at 1.9 Å, Ni at 2.6 Å"], "other_endings": [], "bonding": "shortest distance across 2.62 Å (Au–In, the film's atom first); contacts within 1.17 times their covalent radii and 0.7 Å of both atoms' shortest: Au–In 18.1 per nm² at 2.62–2.83 Å, Au–Ni 4.5 per nm² at 2.84–2.87 Å", "structure": {"cell_A": [[8.754, 0.0, 0.0], [-4.377, 7.581, 0.0], [0.0, 0.0, 40.32]], "symbols": "In Ni In Ni In In Ni In Ni In In Ni In Ni In In Ni In Ni In In Ni In Ni In In Ni In Ni In In Ni In Ni In In Ni In Ni In In Ni In Ni In In Ni In Ni In In Ni In Ni In In Ni In Ni In Au Au Au Au Au Au Au Au Au Au Au Au Au Au Au Au Au Au Au Au Au Au Au Au Au Au Au Au Au Au Au Au Au Au Au Au Au Au Au Au Au Au Au Au Au", "substrate_atoms": 60, "positions_from_the_learned_potential_A": [[0.01, 2.53, 7.2], [2.19, 1.26, 8.28], [-4.38, 7.58, 9.0], [0.0, 2.53, 9.86], [2.19, 1.26, 10.9], [-0.0, 2.53, 12.45], [2.19, 1.26, 13.56], [0.0, 0.0, 14.31], [-0.0, 2.53, 15.05], [2.19, 1.26, 16.17], [0.0, 2.54, 17.7], [2.2, 1.27, 18.78], [0.0, 0.0, 19.48], [0.0, 2.52, 20.28], [2.16, 1.24, 21.34], [-2.18, 6.32, 7.2], [0.0, 5.05, 8.28], [-2.19, 3.79, 9.0], [-2.19, 6.32, 9.86], [0.0, 5.05, 10.9], [-2.19, 6.32, 12.45], [-0.0, 5.05, 13.56], [6.57, 3.79, 14.31], [-2.19, 6.32, 15.05], [-0.0, 5.05, 16.17], [-2.17, 6.31, 17.7], [0.0, 5.05, 18.84], [-2.18, 3.79, 19.58], [-2.19, 6.32, 20.28], [0.01, 5.05, 21.43], [4.38, 2.53, 7.2], [6.57, 1.26, 8.28], [0.0, 7.58, 9.0], [4.38, 2.53, 9.86], [6.57, 1.26, 10.9], [4.38, 2.53, 12.45], [6.57, 1.26, 13.56], [4.38, 0.0, 14.31], [4.38, 2.53, 15.05], [6.57, 1.26, 16.17], [4.38, 2.53, 17.67], [6.56, 1.27, 18.78], [0.0, 7.58, 19.57], [4.38, 2.53, 20.2], [6.6, 1.24, 21.34], [2.2, 6.32, 7.2], [4.38, 5.05, 8.28], [2.19, 3.79, 9.0], [2.19, 6.32, 9.86], [4.38, 5.05, 10.9], [2.19, 6.32, 12.45], [4.38, 5.05, 13.56], [2.19, 3.79, 14.31], [2.19, 6.32, 15.05], [4.38, 5.05, 16.17], [2.18, 6.31, 17.7], [4.38, 5.04, 18.78], [2.19, 3.79, 19.58], [2.2, 6.32, 20.28], [4.38, 5.1, 21.33], [5.84, 0.02, 33.12], [0.01, 6.76, 30.71], [1.46, 5.92, 28.35], [1.5, 7.57, 25.98], [0.0, 6.8, 23.6], [-1.45, 2.55, 33.12], [5.84, 1.7, 30.71], [7.3, 0.86, 28.35], [-1.41, 2.52, 25.98], [5.8, 1.72, 23.78], [0.0, 5.08, 33.12], [-1.45, 4.23, 30.71], [0.0, 3.39, 28.35], [-0.0, 5.08, 25.98], [-1.5, 4.21, 23.61], [0.0, 0.02, 33.12], [2.92, 6.76, 30.71], [4.38, 5.92, 28.35], [-0.0, 0.02, 25.6], [2.84, 6.7, 23.09], [1.46, 2.55, 33.12], [0.01, 1.7, 30.71], [1.46, 0.86, 28.35], [1.41, 2.52, 25.99], [-0.0, 1.8, 23.09], [2.92, 5.08, 33.12], [1.46, 4.23, 30.71], [2.92, 3.39, 28.35], [2.91, 5.13, 25.99], [1.49, 4.2, 23.62], [2.92, 0.02, 33.12], [-2.91, 6.76, 30.71], [-1.46, 5.92, 28.35], [-1.5, 7.57, 25.99], [-2.84, 6.7, 23.1], [4.38, 2.55, 33.12], [2.92, 1.7, 30.71], [4.38, 0.86, 28.35], [4.38, 2.55, 26.09], [2.95, 1.72, 23.79], [-2.91, 5.08, 33.12], [4.38, 4.23, 30.71], [5.84, 3.39, 28.35], [-2.92, 5.13, 25.99], [4.37, 4.19, 23.79]], "relaxed_positions_A": [[0.01, 2.53, 7.2], [2.19, 1.26, 8.28], [-4.38, 7.58, 9.0], [0.0, 2.53, 9.86], [2.19, 1.26, 10.9], [0.0, 2.53, 12.45], [2.19, 1.26, 13.56], [0.0, 0.0, 14.31], [0.0, 2.53, 15.05], [2.19, 1.26, 16.17], [-0.01, 2.55, 17.72], [2.2, 1.27, 18.8], [-0.0, 0.0, 19.52], [-0.0, 2.54, 20.32], [2.15, 1.27, 21.36], [-2.18, 6.32, 7.2], [0.0, 5.05, 8.28], [-2.19, 3.79, 9.0], [-2.19, 6.32, 9.86], [0.0, 5.05, 10.9], [-2.19, 6.32, 12.45], [0.0, 5.05, 13.56], [6.57, 3.79, 14.31], [-2.19, 6.32, 15.05], [0.0, 5.05, 16.17], [-2.18, 6.31, 17.72], [-0.0, 5.06, 18.87], [-2.19, 3.79, 19.61], [-2.19, 6.32, 20.32], [0.02, 5.05, 21.48], [4.38, 2.53, 7.2], [6.57, 1.26, 8.28], [0.0, 7.58, 9.0], [4.38, 2.53, 9.86], [6.57, 1.26, 10.9], [4.38, 2.53, 12.45], [6.57, 1.26, 13.56], [4.38, 0.0, 14.31], [4.38, 2.53, 15.05], [6.57, 1.26, 16.17], [4.37, 2.53, 17.69], [6.55, 1.27, 18.8], [-0.0, 7.58, 19.61], [4.37, 2.53, 20.26], [6.6, 1.25, 21.35], [2.2, 6.32, 7.2], [4.38, 5.05, 8.28], [2.19, 3.79, 9.0], [2.19, 6.32, 9.86], [4.38, 5.05, 10.9], [2.19, 6.32, 12.45], [4.38, 5.05, 13.56], [2.19, 3.79, 14.31], [2.19, 6.32, 15.05], [4.38, 5.05, 16.17], [2.17, 6.32, 17.72], [4.38, 5.04, 18.8], [2.18, 3.79, 19.58], [2.17, 6.32, 20.32], [4.36, 5.09, 21.36], [5.88, -0.01, 33.1], [0.05, 6.72, 30.69], [1.5, 5.88, 28.33], [1.54, 7.56, 25.99], [-0.03, 6.8, 23.65], [-1.41, 2.51, 33.1], [5.88, 1.67, 30.69], [7.34, 0.83, 28.33], [-1.39, 2.49, 25.99], [5.78, 1.73, 23.79], [0.05, 5.04, 33.1], [-1.41, 4.2, 30.69], [0.04, 3.36, 28.33], [0.0, 5.06, 26.01], [-1.52, 4.22, 23.66], [0.05, -0.01, 33.1], [2.97, 6.72, 30.69], [4.42, 5.88, 28.33], [0.01, 0.01, 25.4], [2.79, 6.68, 23.1], [1.51, 2.51, 33.1], [0.05, 1.67, 30.69], [1.5, 0.83, 28.33], [1.42, 2.49, 26.03], [-0.01, 1.84, 23.1], [2.97, 5.04, 33.1], [1.51, 4.2, 30.69], [2.96, 3.36, 28.33], [2.94, 5.12, 26.03], [1.48, 4.21, 23.72], [2.97, -0.01, 33.1], [-2.87, 6.72, 30.69], [-1.41, 5.88, 28.33], [-1.5, 7.56, 26.01], [-2.83, 6.69, 23.06], [4.42, 2.51, 33.1], [2.97, 1.67, 30.69], [4.42, 0.83, 28.33], [4.4, 2.52, 26.12], [2.94, 1.72, 23.82], [-2.87, 5.04, 33.1], [4.43, 4.2, 30.69], [5.88, 3.36, 28.33], [-2.91, 5.12, 26.01], [4.36, 4.19, 23.82]], "largest_force_eV_per_A": 0.024}, "run_times": ["structure search with the learned potential PET-MAD and D3 (105 atoms): 121 s on 16 vCPUs (AMD EPYC).", "r²SCAN+rVV10 relaxation of a slab in our DFT code, 3 runs (45 to 105 atoms): 45 to 224 s each on 16 vCPUs (AMD EPYC, Intel Xeon).", "r²SCAN+rVV10 single point of a slab in our DFT code, 3 runs (45 to 105 atoms): 32 to 285 s each on 16 vCPUs (AMD EPYC)."]}